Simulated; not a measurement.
{"formula": "Sr3Pd4Ge4", "space_group": "Immm", "property": "phonon-limited electrical resistivity", "method": {"name": "Harmonic phonons and their coupling to the electrons by linear response in r²SCAN, without spin–orbit coupling, and then the Boltzmann equation, whose result our own script scales to the converged plasma energy", "program": "dft", "known_error": "In our tests it gave 0.35 to 1.6 times the measured resistivities of 37 compounds, and typically 0.85 times."}, "notes": ["The mesh of phonons stands for a supercell 13 Å wide. The electrons' smearing of 0.4 eV, with which the phonons were calculated, can hide a weak charge-density wave. For the sums over the Fermi surface, the phonons and their coupling were interpolated onto a much denser mesh.", "The resistivity that is given without an axis is the inverse of the conductivity's mean over directions, the mean free path is a mean too, and the plasma energy a root mean square.", "In our tests on 20 superconductors, λ in r²SCAN was typically 1.5 times the value inferred from experiment."], "caution": "Some of these results are doubtful; see the notes after them.", "structure": {"cell": {"a": 4.376, "b": 4.457, "c": 24.86}, "sites": [["Sr", "2a", 0, 0, 0], ["Sr", "4j", 0.5, 0, 0.1464], ["Pd", "4i", 0, 0, 0.2485], ["Pd", "4j", 0.5, 0, 0.4004], ["Ge", "4i", 0, 0, 0.4508], ["Ge", "4j", 0.5, 0, 0.2993]], "relaxed_in": "r²SCAN", "starting_structure": "a calculated one from the Open Quantum Materials Database"}, "values": {"resistivity_300K_microohm_cm": 42, "resistivity_by_axis_300K_microohm_cm": {"a": 28, "b": 43, "c": 86}, "resistivity_rise_300K_percent_per_K": 0.35, "resistivity_77K_microohm_cm": 8.8, "resistivity_of_8nm_wire_along_best_of_three_axes_300K_microohm_cm": 40, "current_weighted_mean_free_path_300K_nm": 4.9, "drude_lifetime_300K_fs": 7.6, "electronic_thermal_conductivity_by_wiedemann_franz_300K_W_per_m_K": 17, "plasma_energy_eV": 3.9, "plasma_energy_by_axis_eV": {"a": 4.8, "b": 4.0, "c": 2.4}, "root_mean_square_fermi_speed_1e6_m_per_s": 0.54, "states_of_both_spins_at_fermi_level_per_eV_per_atom": 0.43, "electron_phonon_coupling_lambda": 0.49, "transport_electron_phonon_coupling": 0.6, "phonon_energy_below_which_half_of_the_transport_coupling_lies_meV": 9.0, "phonon_energy_below_which_half_of_the_resistivity_at_77K_lies_meV": 7.8}, "ground_state": {"method": "r²SCAN", "program": "dft", "energy_above_hull_meV_per_atom": 0, "magnetic_order": "none"}, "notes_on_the_results": {"notes": ["In μΩ cm, the resistivity is 1207 times the transport coupling, λ_tr, over the square of the plasma energy in eV, times 0.98 for how fully 300 K excites the phonons, and times 0.90 for the rest: the current favours the states that scatter least, and the bands change within kT of the Fermi level. The rise with temperature and the value at 77 K are by Ziman's formula, which at 77 K lay 10 to 80% above the full Boltzmann equation in our tests.", "The wire is a square one along a, the best of three directions at right angles, whose walls scatter every electron diffusely. Wires in other directions may differ: in our two tests on cubic metals, they gave up to 7% more in NiAl, and about twice as much in ReO₃.", "The mean free path isn't scaled to the converged plasma energy, and its convergence with the mesh for the Fermi surface wasn't checked. With an eighth of the points on the mesh for the Fermi surface, the resistivity comes out 1% lower, and the wire's differs by 1%. The full mesh's density of states is within 3% of the converged one. The phonons' own mesh wasn't refined. The phonons were calculated directly at none of the wavevectors that would double the primitive cell, so an instability there could be missed."]}, "run_times": {"this_property": ["r²SCAN single point (11 atoms, 48 k-points): 6 s on 4 vCPUs (Intel Xeon).", "r²SCAN single point (11 atoms, 400 k-points): 19 s on 16 vCPUs (Intel Xeon).", "r²SCAN relaxation (11 atoms, 144 k-points, 2 steps): 4 s on 16 vCPUs (AMD EPYC).", "r²SCAN DFPT electron–phonon coupling with its ground state, Boltzmann resistivity and Eliashberg equations (11 atoms, 243 k-points, 9-point q-mesh, 4,608-point fine k- and q-mesh): 58 min on 60 vCPUs (Intel Xeon).", "Together these used 58 vCPU-hours."]}}